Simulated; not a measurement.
{"formula": "Bi2GeS4", "space_group": "Pnma", "property": "lattice thermal conductivity", "of": {"temperature_K": 600}, "method": {"name": "the phonons' Boltzmann equation with three-phonon, four-phonon and isotope scattering, and wave-like tunnelling between branches, on forces from r²SCAN+rVV10", "program": "The DFT code, phono3py 4.13 and FourPhonon 1.3, with our own scripts for the force constants", "known_error": "In our tests near 300 K, some in PBEsol, crystals that were too anharmonic for this method or had imaginary modes came out at 0.3 to 4 times the measured value."}, "notes": ["The crystal is taken as perfectly ordered, and any mixing of its elements on one kind of site, as in a solid solution, would usually lower the conductivity, and greatly if their masses differ widely.", "An element's sites are numbered in the order in which the structure lists them.", "Wavevectors q are in the reciprocal axes of the conventional cell.", "The vibrations are calculated without spin–orbit coupling, which can shift them with such heavy atoms.", "The remaining notes are on the crystal's structure and ground state.", "Without spin–orbit coupling, the gap in r²SCAN+rVV10 of a compound of Pb, Bi or Po can be far wider than the real one, as it is in PbTe and Bi₂Te₃.", "With spin–orbit coupling a gap in r²SCAN+rVV10 is usually too narrow, so it needn't be nearer the real one than the gap without."], "caution": "Some of these results are doubtful; see the notes after them.", "values": {"conductivity_W_per_m_K": null}, "structure": {"cell": {"a": 11.921, "b": 3.934, "c": 14.656}, "sites": [["Bi", "4c", 0.0642, 0.25, 0.1026], ["Bi", "4c", 0.0893, 0.25, 0.5978], ["Ge", "4c", 0.2247, 0.25, 0.8226], ["S", "4c", 0.0309, 0.25, 0.7844], ["S", "4c", 0.0602, 0.25, 0.408], ["S", "4c", 0.2569, 0.25, 0.2104], ["S", "4c", 0.3509, 0.25, 0.4867]], "relaxed_in": "r²SCAN+rVV10", "starting_structure": "a guess, made by putting other elements into another crystal's structure, and relaxing or resizing it with learned potentials"}, "ground_state": {"method": "r²SCAN+rVV10", "program": "dft", "energy_above_hull_meV_per_atom": 60, "magnetic_order": "none"}, "notes_on_the_results": {"notes": ["The conductivity isn't settled, since at 600 K the calculated widths of its phonons are on average 21.4% of their frequencies, counting none as over 100%, and we trust this perturbation theory only up to 8%. The fitted force constants give no imaginary phonon.", "The solution itself came to 0.53 W/(m K), as a mean over directions. That and the figures below may be far off, and count as no values. In our tests, crystals that were too anharmonic mostly came out at 0.4 to 0.9 times their measured conductivities, but CuI at 4 times. The force constants were fitted to the forces in 50 randomly displaced supercells, with Born charges found by perturbation theory with r²SCAN.", "By direction, the solution came to 0.44 W/(m K) along a, 0.68 along b and 0.46 along c.", "The heat capacity is 1.66 MJ/(m³ K). In displacements as large as classical thermal motion's, the cubic forces are 28% of the harmonic ones. The strongest bonds set that figure, which says little of a loosely held atom. Over all the modes, most of which carry little heat, the phonons' widths are on average 21.4% of their frequencies. Four-phonon collisions make 18% of the scattering of those that carry the heat.", "Half of the heat is carried by phonons below 33 cm⁻¹, and nine tenths below 144, in a spectrum that reaches 314. Half is carried by free paths of over 1.6 nm, in modes that hold 1.7% of the heat capacity. Half is carried by phonons that are faster than 1.3 km/s, and half by those that live longer than 1.5 ps. These medians follow whichever modes still carry the heat, so more scattering can raise them.", "By frequency, in steps of 25 cm⁻¹ from zero, the shares of the heat are 39, 27, 15, 6, 2, 1, 2, 1 and 2%, with 4% above 225. By branch, counted from the lowest at each wavevector, the first 6 carry 14, 15, 13, 6, 2 and 3%, and the other 78 together 47%.", "These are the 8 modes with the largest shares of the heat on this mesh of 195 wavevectors, each with its number of equivalent wavevectors, its frequency, speed and lifetime, and their joint share: branch 3 at q = (0, 1/13, 0), ×2, 25 cm⁻¹, 3.6 km/s, 6.8 ps, 5.9%; branch 3 at q = (1/5, 0, 0), ×2, 14 cm⁻¹, 2.5 km/s, 10 ps, 3.3%; branch 1 at q = (1/5, 0, 0), ×2, 8 cm⁻¹, 1.4 km/s, 26 ps, 2.6%; branch 2 at q = (0, 1/13, 0), ×2, 12 cm⁻¹, 1.8 km/s, 11 ps, 2.4%; branch 2 at q = (0, 0, 1/3), ×2, 15 cm⁻¹, 1.7 km/s, 8.5 ps, 2.1%; branch 4 at q = (1/5, 0, 1/3), ×4, 25 cm⁻¹, 2.6 km/s, 2.0 ps, 1.9%; branch 2 at q = (1/5, 0, 0), ×2, 9 cm⁻¹, 1.5 km/s, 14 ps, 1.6%; branch 2 at q = (1/5, 1/13, 0), ×4, 14 cm⁻¹, 1.5 km/s, 6.4 ps, 1.5%. The modes nearest Γ also stand for the longer waves that the mesh misses, so their shares, and those of the lowest frequencies, depend on the mesh. The four-phonon rates are sampled at random, so the lifetime and share of a mode that is scattered mostly that way can be far off.", "It would be 8% higher without four-phonon scattering, the same with one isotope of each element, and 1% lower by relaxation times, which treat every collision as resisting the flow. Tunnelling between modes gives 68% of it, or 0.36 W/(m K), which is left out of the shares of the heat above. Our own correction for the longest sound waves, which phono3py's mesh samples poorly, gives 4% of the conductivity. In grains of 100 nm, whose walls scatter every phonon, it is 0.52 W/(m K), or 98% as much. That includes 0.36 W/(m K) of tunnelling, which was calculated again with the walls' scattering added to the modes' widths. Of the heat in those grains, tunnelling aside, half is carried below 35 cm⁻¹ and nine tenths below 152, and the lowest three branches carry 39%. With tunnelling, the conductivity within such a grain is 0.42 W/(m K) along a, 0.67 along b and 0.46 along c. Tunnelling isn't calculated again for the mean values without four-phonon scattering and with one isotope of each element, but is held at 0.36 W/(m K).", "By the fitted force constants, the lowest optical mode at Γ is 25 cm⁻¹, moving the atoms mostly along b, with 74% of its kinetic energy on Bi (56% on Bi2 and 17% on Bi1), 14% on S and 12% on Ge; and the lowest mode of the waves that double the cell, at q = (0, 0, 1/2), is 16 cm⁻¹, moving the atoms mostly along a, with 70% of its kinetic energy on Bi (40% on Bi2 and 30% on Bi1), 20% on S and 11% on Ge. Under 40 cm⁻¹ the fit can be off by tens of cm⁻¹, and can hide a weak instability. A mode can be low because its atoms are heavy, so these shares needn't show which atom is held most loosely.", "At 600 K its phonons are strongly damped. Heat then also shifts their frequencies, which is left out, and can change the value by a third or more.", "A separate calculation of its harmonic spectrum, by frozen waves, found no imaginary mode at its own wavevectors.", "The remaining notes are on the crystal's structure and ground state.", "The ground state's band edges weren't searched for again with spin–orbit coupling, so its gap with that may be too wide."]}, "run_times": {"this_property": ["Drawing of randomly displaced supercells: 3 s on 4 vCPUs (AMD EPYC).", "r²SCAN+rVV10 single point, 54 runs: from 19 s (112 atoms, 2 k-points) to 2.0 min (140 atoms, 2×2×2 k-mesh) on 16 vCPUs, summing to 36 min.", "r²SCAN DFPT permittivity and Born charges with their ground state (28 atoms, 40 k-points, 132-point k-mesh for the density and further k-points of its own for the field's response): 5.3 min on 16 vCPUs (AMD EPYC).", "phono3py and FourPhonon, phonon Boltzmann transport with three-phonon scattering and randomly sampled four-phonon processes, after a fit of force constants to given forces (28 atoms, 195 three-phonon q-points): 6.2 min on 16 vCPUs (Intel Xeon).", "Together these used 13 vCPU-hours."]}}